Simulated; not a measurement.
{"formula": "YNiRh4Ga2", "space_group": "P4/mmm", "property": "Bader charges", "method": {"name": "r²SCAN, with Bader's analysis of the density", "program": "our DFT code", "known_error": "In our tests on over 100 crystals, our DFT code's and VASP's mean charges of an element differed by 0.01 e in the median, and by about 0.3 e at most, in perchlorates, where our DFT code's match a calculation with all the electrons."}, "notes": ["Sites are numbered by element in the order of the structure's list, and are given only where an element's atoms differ by 0.05 e or more.", "A Bader charge is not an oxidation state: in a salt it's usually smaller, and in an alloy it also counts how the atoms share the space.", "Our own script averages the atoms' charges, and gives any maximum of the density on a bond between two like atoms of a non-metal or metalloid to those atoms.", "Electrons between the atoms, as in an electride, count as an atom's unless the density has a maximum there.", "The remaining notes are on the crystal's structure and ground state.", "r²SCAN can give a metal moments that are too large, or that the real one lacks, and can choose the wrong order."], "values": {"mean_charges_e": {"Y": 1.61, "Ni": 0.27, "Rh": -0.66, "Ga": 0.38}, "charges_of_unlike_sites_e": {"Ga1": 0.57, "Ga2": 0.19}, "mean_basin_volumes_Å3": {"Y": 12.4, "Ni": 10.8, "Rh": 17.2, "Ga": 12.6}}, "structure": {"cell": {"a": 4.317, "c": 6.296}, "sites": [["Y", "1a", 0, 0, 0], ["Ni", "1d", 0.5, 0.5, 0.5], ["Rh", "4i", 0, 0.5, 0.2764], ["Ga", "1b", 0, 0, 0.5], ["Ga", "1c", 0.5, 0.5, 0]], "relaxed_in": "r²SCAN", "starting_structure": "a calculated one from the Open Quantum Materials Database"}, "ground_state": {"method": "r²SCAN", "program": "our DFT code", "energy_above_hull_meV_per_atom": 50, "magnetic_order": "antiferromagnetic"}, "run_times": {"this_property": ["Our DFT code, r²SCAN single point with Bader charges (16 atoms, 384 k-points, spin-polarised): 28 s on 16 vCPUs (AMD EPYC)."]}}